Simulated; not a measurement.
{"formula": "HgCd4Se5", "space_group": "R3m", "property": "pair of antisites", "of": {"defect": "Cd and Hg on each other's sites", "charge": 0}, "method": {"name": "r²SCAN+rVV10 supercell, relaxed in a fixed cell", "program": "dft", "known_error": "It wasn't checked against measurement; in our tests larger cells changed it by up to 0.52 eV, and may change it by more where the two atoms aren't neighbours or leave their sites."}, "notes": ["Two nearby atoms of unlike elements, from among Cd and Hg, were exchanged in a supercell of 70 atoms that repeats every 11.4 Å, and all atoms were relaxed in the fixed cell.", "Only the neutral defect was calculated, though in a crystal with a gap a charged one may cost less.", "An element's sites are numbered in the order in which the structure lists them.", "The values leave out spin–orbit coupling."], "caution": "The crystal's structure or ground state is in some doubt; see the notes after the results.", "structure": {"cell": {"a": 4.322, "c": 52.879}, "sites": [["Hg", "3a", 0, 0, 0], ["Cd", "3a", 0, 0, 0.1997], ["Cd", "3a", 0, 0, 0.4], ["Cd", "3a", 0, 0, 0.5995], ["Cd", "3a", 0, 0, 0.7999], ["Se", "3a", 0, 0, 0.0503], ["Se", "3a", 0, 0, 0.2497], ["Se", "3a", 0, 0, 0.45], ["Se", "3a", 0, 0, 0.6494], ["Se", "3a", 0, 0, 0.8499]], "relaxed_in": "r²SCAN+rVV10", "starting_structure": "a calculated one from the Alexandria database"}, "values": {"energy_to_exchange_two_nearby_atoms_eV": 0.01}, "ground_state": {"method": "r²SCAN+rVV10", "program": "dft", "energy_above_hull_meV_per_atom": 7, "magnetic_order": "none"}, "notes_on_the_results": {"notes": ["The cheapest pair is Cd3–Hg (4.34 Å), whose exchange takes 0.01 eV.", "The mean distance to the atoms that were nearest to each site goes from 2.64 to 2.66 Å with Hg on Cd3's site (4 Se) and from 2.66 to 2.64 Å with Cd on Hg's site (4 Se).", "The crystal's gap in r²SCAN+rVV10 is 0.48 eV, and the swap leaves no level deep in it, and no free electrons or holes.", "A learned potential (PET-OMat) gave DFT its first guesses, and found no other low minimum by pushing the atoms around this pair, leaving aside any in which it goes back. Also relaxed: Cd2–Hg (4.32 Å), at the same energy; Cd1–Hg (7.49 Å), 0.01 eV higher; Cd4–Hg (7.47 Å), 0.01 eV higher.", "The remaining notes are on the crystal's structure and ground state.", "In r²SCAN+rVV10, a gap as narrow as this crystal's is often half the real one, or less."]}, "run_times": {"this_property": ["The learned potential PET-OMat, relaxations of a supercell with an antisite pair (70 atoms, 4 defect positions): 30 s on 16 vCPUs (AMD EPYC).", "r²SCAN+rVV10 relaxation in a fixed cell, 5 runs (70 atoms, 8 k-points): from 70 s (3 steps) to 1.8 min (4 steps) on 16 vCPUs (AMD EPYC), summing to 7.6 min.", "r²SCAN+rVV10 single point, 13 runs: from 19 s (10 atoms, 168 k-points) to 3.0 min (70 atoms, 24 k-points) on 16 vCPUs (AMD EPYC), summing to 29 min.", "r²SCAN+rVV10 single point (10 atoms, 56 k-points): 25 s on 4 vCPUs (AMD EPYC).", "Together these used 9.8 vCPU-hours.", "Its runs, timed or not, include those on the perfect crystal."]}}